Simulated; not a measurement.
{"material": "amorphous Nb₁O₁.₈₂N₀.₄₅ on GaN", "family": "amorphous insulators on GaN and silicon carbide", "design": {"channel": "GaN", "host": "Nb", "guest": null, "share": 0.2, "nitrogen": 0.2}, "what": "band alignment of amorphous Nb₁O₁.₈₂N₀.₄₅ on GaN(0001)", "method": "The line-up is the mean of 10 stacks in r²SCAN, and the insulator's edges are the median of 6 vibrating cells in dielectric-dependent PBE0. All were quenched with the learned potential PET-MAD. The channel's edges are HSE06's, with spin–orbit coupling. The code is our DFT code, but for the channel's lattice and spin–orbit shift and the permittivity, which are VASP's. The interfaces are abrupt, with no interlayer. A stack has a gap if r²SCAN gives it over 0.3 eV at its one k-point. The others are averaged in, and the barriers are unsound if they are the majority. The optical permittivity is from r²SCAN in VASP.", "check_against_measurements": {"summary": "Barriers for holes were compared with 18 photoemission values from three groups, mostly of simple oxides on GaN. A change of insulator within one group's values was 0.63 eV off, against 1.03 eV for predicting no change, but among the metal oxides alone it was hardly better than predicting no change. Barriers for electrons failed the same check (1.6 eV off, no better than no change), and oxynitrides, the interface's own dipole and the other properties are unchecked.", "properties": {"barrier for holes": {"bar": "missed, with an error in a change of 0.63 eV, where 0.5 was allowed and predicting no change gives 1.03", "least_change_taken_as_resolved": "0.65 eV"}}, "failed": {"barrier for electrons": "an error in a change of 1.63 eV, against a bar of 0.50 and 1.60 for predicting no change"}}, "known_limit": "Against 12 measured cases on GaN and SiC, ten of this method's conduction edges were within about 0.8 eV, as often high as low. MgO's was about 3 eV too low, and that of an oxide of Al and Ti 1.5 eV too high. So a change in the barrier for electrons between insulators was no better than predicting none.", "caveats": ["By our own rule, a cell is partly crystallised if its cations' strongest Bragg peak is over half a perfect crystal's. Glassy ones have 0.15 to 0.4 of it, and some lie between.", "The hybrid's gaps of these glasses can miss those of real films by about 2 eV either way. Silica's is 9.9 eV against a measured 8.9 (Afanas'ev and Stesmans, 2000), and MgO's barriers on GaN are 2.3 eV for holes and 0.1 for electrons, against a measured 1.2 and 2.8 (Supardan and colleagues, 2019)."], "percent_of_stacks_with_a_gap": 80.0, "channel_gap_ev": 3.154, "values": {"electron_barrier_ev": 0.322, "hole_barrier_ev": 0.265, "insulator_gap_ev": 3.741}, "standard_errors_of_sampling": {"electron_barrier_ev": 0.115, "hole_barrier_ev": 0.136, "insulator_gap_ev": 0.17}, "partly_crystallised_but_counted_with_the_rest": {"stacks": "0 of 10", "cells_of_the_glass": "0 of 6"}, "definitions": "The barrier for holes is the channel's valence edge less the insulator's, and that for electrons is the insulator's conduction edge less the channel's. By our own rule, the glass's valence edge passes over one filled level for every 20 anions, which in oxides usually puts it 0.2 to 0.7 eV under the highest, and with nitrogen can put it further. Its conduction edge passes over up to as many empty levels that are spread over fewer than ten atoms.", "run_times": ["r²SCAN and HSE06 on the channel's crystal in our DFT code (4 atoms): 11 s on 16 vCPUs (Intel Xeon).", "melt, quench and vibrations of the glass with PET-MAD, 6 runs (101 atoms): 862 to 1,415 s each on 4 vCPUs (AMD EPYC, Intel Xeon).", "r²SCAN relaxation of the glass in our DFT code, 6 runs (101 atoms): 266 to 658 s each on 16 vCPUs (AMD EPYC).", "levels of the glass in our DFT code, once with HSE06 and twice with dielectric-dependent PBE0, 6 runs (101 atoms): 251 to 495 s each on 16 vCPUs (AMD EPYC, Intel Xeon).", "melt and quench of the insulator on the channel with PET-MAD, 10 runs (284 atoms): 994 to 1,661 s each on 16 vCPUs (AMD EPYC, Intel Xeon).", "r²SCAN relaxation of the stack in our DFT code, 10 runs (374 atoms): 409 to 1,223 s each on 16 vCPUs (AMD EPYC, Intel Xeon)."]}